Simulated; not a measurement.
{"formula": "SrLaCuO4", "space_group": "I4mm", "property": "band gap", "method": {"name": "HSE06, without phonons or spin–orbit coupling", "program": "dft", "known_error": "In our tests on nine magnetic oxides of copper, HSE06's gap was always wider than the measured one, by 1.4 eV on average."}, "notes": ["Whether the gap is direct is judged in the zone of the magnetic cell, which is twice as large as the crystal's primitive cell and folds its bands.", "The remaining notes are on the crystal's structure and ground state.", "r²SCAN can choose the wrong magnetic order, or give one to a crystal that really has none."], "values": {"band_gap_eV": 2.02, "gap_type": "direct", "least_direct_gap_eV": 2.02, "sizes_of_the_largest_moments_within_atomic_spheres_μB": {"Cu": 0.98, "O": 0.17}}, "structure": {"cell": {"a": 3.841, "c": 12.446}, "sites": [["Sr", "2a", 0, 0, 0], ["La", "2a", 0, 0, 0.279], ["Cu", "2a", 0, 0, 0.6364], ["O", "2a", 0, 0, 0.4691], ["O", "2a", 0, 0, 0.8027], ["O", "4b", 0, 0.5, 0.1441]], "relaxed_in": "r²SCAN", "starting_structure": "a calculated one from the Materials Project"}, "ground_state": {"method": "r²SCAN", "program": "dft", "energy_above_hull_meV_per_atom": 0, "band_gap_eV": 0.68, "magnetic_order": "antiferromagnetic"}, "run_times": {"this_property": ["HSE06 single point with band energies (14 atoms, 36 k-points, bands at 3 k-points, spin-polarised): 26 s on 16 vCPUs (AMD EPYC)."]}}